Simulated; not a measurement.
{"formula": "Ni2TaGa", "space_group": "P6_3/mmc", "property": "plasma frequency and Fermi velocity", "method": {"name": "r²SCAN", "program": "The DFT code and BoltzTraP2 26.3.1", "known_error": "In our tests on 28 metals, its plasma frequencies missed the measured ones by 13% in the median and were mostly too high, most of all in the magnets Fe and FeSn, at 1.7 and 2.6 times the measured."}, "notes": ["BoltzTraP2 interpolated the bands from 6732 irreducible k-points. The sums over the Fermi surface are at 300 K, without spin–orbit coupling. The plasma frequency is Drude's, unscreened. All electrons are taken to have one mean free path λ, which isn't calculated. Correlations that make electrons heavier are left out.", "These are the figures of the magnetic order that is given, and can change much with that order."], "caution": "The crystal's structure or ground state is in some doubt; see the notes after the results.", "structure": {"cell": {"a": 4, "c": 7.663}, "sites": [["Ni", "4f", "1/3", "2/3", 0.5878], ["Ta", "2c", "1/3", "2/3", 0.25], ["Ga", "2a", 0, 0, 0]], "relaxed_in": "r²SCAN", "starting_structure": "a calculated one from the Alexandria database"}, "values": {"plasma_frequency_eV": 2.92, "rms_fermi_velocity_1e5_m_per_s": 2.84, "resistivity_times_mean_free_path_1e-16_ohm_m2": 19.3, "lowest_plasma_frequency_eV": 2.22, "highest_plasma_frequency_eV": 3.21, "resistivity_times_mean_free_path_along_best_axis_1e-16_ohm_m2": 16.8, "resistivity_times_mean_free_path_along_worst_axis_1e-16_ohm_m2": 27.8, "spin_polarisation_of_current_percent": 16}, "ground_state": {"method": "r²SCAN", "program": "dft", "energy_above_hull_meV_per_atom": 0, "magnetic_order": "ferromagnetic", "kind_of_order_is_decided_in_this_method": false}, "notes_on_the_results": {"notes": ["The plasma frequency is 3.21 eV in the ab plane and 2.22 along c, with a root mean square of 2.92.", "The resistivity times λ is 16.8 × 10⁻¹⁶ Ω m² in the ab plane and 27.8 along c, with a harmonic mean of 19.3.", "The mean plasma frequency is 2.22 eV for the majority spin and 1.90 eV for the minority spin, which add in squares. In these sums the two spins have 0.34 and 0.20 states per eV and atom, with root-mean-square velocities of 2.72 and 3.04 × 10⁵ m/s. With one relaxation time, the current's spin polarisation is 16%, in favour of the majority spin.", "The remaining notes are on the crystal's structure and ground state.", "The magnetic order is undecided, since the lowest states are too close to rank with confidence. DFT often gives a metal weak moments that the real one lacks, so this one's may not be real."]}, "run_times": {"this_property": ["r²SCAN single point with band energies, 24 runs (8 atoms, 1,008 k-points, spin-polarised): from 13 s (bands at 150 k-points) to 47 s (bands at 673 k-points) on 16 vCPUs, summing to 8.9 min.", "BoltzTraP2, band interpolation and Boltzmann transport, 5 runs (8 atoms, 12 bands): from 5 s (76 irreducible k-points) to 56 s (2,496 irreducible k-points) on 4 vCPUs (AMD EPYC), summing to 85 s.", "BoltzTraP2, band interpolation and Boltzmann transport (8 atoms, 12 bands, 6,732 irreducible k-points): 4.9 min on 32 vCPUs (AMD EPYC).", "Together these used 5.1 vCPU-hours."]}}